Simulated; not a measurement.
{"formula": "Mg2Co3MnS8", "space_group": "R-3m", "property": "magnetic ground state among collinear orders", "method": {"name": "r²SCAN", "program": "dft", "known_error": "On metals of V to Ni other than oxides and halides in our tests, it told rightly whether a magnet has a net moment or is an antiferromagnet in 82 of 96, made strong magnets' net moments 14% too large on average, and gave moments to 13 of 22 that have no magnetic order. Its competing phases and elements may have used any of our builds. Put on one zero, their energies agreed within 0.13 meV per atom in nine of ten, but about one magnetic run in fifty ended in another state."}, "notes": ["The moments are spins alone, and a site's is that within a sphere whose radius is about 0.4 of its atom's shortest bond.", "The polarisation is averaged over about 0.1 eV.", "Moments that are too large can reverse the polarisation's sign, as they do in iron.", "In our tests r²SCAN made most magnetic metals' net moments too large, a few by over half. A weak moment can be several times too large, and even a large one may not be real.", "Without a U, r²SCAN can turn an insulating sulfide or selenide with moments into a metal, as r²SCAN did GaV₄S₈ in our tests, though most such metals had no gap in HSE06 either."], "caution": "Some of these results are doubtful; see the notes after them.", "structure": {"cell": {"a": 6.977, "c": 17.209}, "sites": [["Mg", "6c", 0, 0, 0.3757], ["Co", "9d", 0.5, 0, 0.5], ["Mn", "3a", 0, 0, 0], ["S", "6c", 0, 0, 0.2328], ["S", "18h", 0.1492, 0.8508, 0.0942]], "relaxed_in": "r²SCAN", "starting_structure": "a calculated one from the Materials Project"}, "values": {"magnetic_order": "ferromagnetic", "kind_of_order_is_decided_in_this_method": true, "net_moment_μB_per_formula_unit": 3.93, "magnetisation_T": 0.19, "site_moments_μB": {"Mn": 3.71}, "spin_polarisation_at_fermi_level_percent": 69, "list_of_orders": [{"order": "parallel spins", "energy_meV_per_magnetic_atom": 0}, {"order": "spins opposed in 1/3 of the Mn–Mn pairs at 6.98 Å and 1/6 at 7.01 Å", "energy_meV_per_magnetic_atom": 16.2}, {"order": "spins opposed in 2/3 of the Mn–Mn pairs at 6.98 Å and 1/3 at 7.01 Å", "energy_meV_per_magnetic_atom": 33}, {"order": "spins opposed in none of the Mn–Mn pairs at 6.98 Å and all at 7.01 Å", "energy_meV_per_magnetic_atom": 74}]}, "ground_state": {"method": "r²SCAN", "program": "dft", "energy_above_hull_meV_per_atom": 99}, "notes_on_the_results": {"notes": ["By their coarse meshes of k-points, the list's energies can be several meV off.", "This is the lowest state found from 19 collinear starts. The list's distances and energies, per Mn, are from rougher runs with fewer k-points, on the structure relaxed from parallel spins. With the two compared states relaxed and with the full k-points, the best other state of short period (spins opposed in 2/3 of the pairs at 6.98 Å and 1/3 at 7.01 Å) lies 33 meV per Mn higher. An order that turns over less often, as with two layers up and two down, or unevenly, as with one spin in four, lies closer to parallel spins, at +16.6 meV per Mn with the full k-points, but isn't counted as the best other state. The list leaves out further states, from +107 up.", "It isn't a half-metal: the minority spin has a gap of 1.06 eV, but the Fermi level lies 0.09 eV above it."]}}